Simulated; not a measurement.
{"formula": "CrH2P3O10·2H2O", "space_group": "P2/c", "property": "refractive index and optical absorption", "method": {"name": "r²SCAN+U+rVV10 by independent particles, moved to HSE06's gap, without excitons, local fields, phonons or spin–orbit coupling", "program": "dft", "known_error": "We have no test on magnets, and in our tests on 54 other crystals with direct gaps over 1.2 eV, it missed the refractive index measured below the gap by 3% on average."}, "notes": ["In a magnet one shift for all transitions is crude, and those within an ion's own shell, which colour many such crystals, are missing. Local fields would lower the index and the absorption most for light polarised perpendicular to its layers. In our tests on four layered semiconductors, that index less the one within the layers was 0.2 to 0.6 too high, so a large birefringence may be half the real one, and a small one many times too small or of the wrong sign.", "The onsets share the error of HSE06's gap. In our tests on 44 magnetic insulators of 3d metals, HSE06 missed the measured gap, mostly an edge of absorption, by 0.7 eV on average, and was usually too wide.", "Coordinates of k are in the reciprocal axes of the conventional cell.", "The remaining notes are on the crystal's structure and ground state.", "In our tests on oxides, the gap in r²SCAN with a U missed measured ones by 0.5 eV on average, and was about as often too wide as too narrow.", "r²SCAN+U+rVV10 can choose the wrong magnetic order, or give one to a crystal that really has none."], "caution": "Some of these results are doubtful; see the notes after them.", "structure": {"cell": {"a": 7.821, "b": 4.896, "c": 11.789, "beta": 96.15}, "sites": [["Cr", "2a", 0, 0, 0], ["H", "4g", 0.2991, 0.0933, 0.3733], ["H", "4g", 0.4768, 0.0428, 0.8612], ["H", "4g", 0.5037, 0.3791, 0.3645], ["P", "2e", 0, 0.7533, 0.25], ["P", "4g", 0.2276, 0.4914, 0.0967], ["O", "4g", 0.0768, 0.0868, 0.8512], ["O", "4g", 0.1467, 0.3235, 0.5041], ["O", "4g", 0.145, 0.4426, 0.7142], ["O", "4g", 0.2026, 0.1908, 0.0751], ["O", "4g", 0.4104, 0.1229, 0.3464], ["O", "4g", 0.4209, 0.4446, 0.6243]], "relaxed_in": "r²SCAN+U+rVV10 (U = 1 eV on Cr)", "starting_structure": "a calculated one from the Materials Cloud three-dimensional crystals database, as copied in the data set Massive Atomic Diversity"}, "values": {"refractive_index_at_long_wavelengths": 1.58, "electronic_permittivity": 2.49, "refractive_index_at_589_nm": 1.59, "refractive_index_at_589_nm_by_polarisation": {"at 26° from c": 1.56, "at 32° from a": 1.6, "along b": 1.61}, "birefringence_at_long_wavelengths": 0.047, "birefringence_at_589_nm": 0.049, "abbe_number": 67, "onset_of_direct_absorption_at_1_per_μm_eV": 5.56, "onset_above_band_gap_eV": 0.16, "onset_of_direct_absorption_at_10_per_μm_eV": 7.09, "direct_absorption_at_589_nm_per_μm": 0, "efficiency_of_an_ideal_solar_cell_0.5_μm_thick_by_direct_absorption_percent": 0.0}, "ground_state": {"method": "r²SCAN+U+rVV10", "program": "dft", "energy_above_hull_meV_per_atom": 9, "magnetic_order": "ferromagnetic", "kind_of_order_is_decided_in_this_method": false}, "notes_on_the_results": {"notes": ["Every transition is moved up by 1.62 eV, which makes the least direct gap 5.46 eV, as in HSE06. The band gap in HSE06 is 5.40 eV, and without phonons nothing is absorbed between the two.", "The transition across r²SCAN+U+rVV10's least direct gap, at the zone-boundary point k = (0, 0.5, 0), is forbidden or nearly so: its Kane energy 2|p|²/m is under 0.01 eV. The first transition at that point whose mean Kane energy is 1 eV or more lies 2.09 eV higher.", "Some polarisation reaches 1 per μm at 5.54 eV, but from 6.17 to 6.71 eV none does, and only at 6.84 eV do they all. The first polarisation lies at 4° from c and the last nearly perpendicular to the bc plane, 89° apart. In between, the strongest absorption falls back to 0.00 per μm, at 6.35 eV.", "Up to 12 eV, the mean ε₂, smoothed, has peaks of 0.15 at 5.7 eV, 1.4 at 7.6 eV, 1.3 at 8.2 eV and 1.2 at 8.9 eV.", "A weaker band lies below the main absorption, and the onset at 1 per μm may be either's.", "The remaining notes are on the crystal's structure and ground state.", "The magnetic order is undecided, since the lowest states are too close to rank with confidence.", "The gap depends on the order: in r²SCAN+U+rVV10 and on the same k-points, another state, with opposed spins and no net moment, has a gap that is 0.06 eV wider."]}, "run_times": {"this_property": ["HSE06 single point with band energies (44 atoms, 18 k-points, bands at 9 k-points, spin-polarised): 97 s on 16 vCPUs (AMD EPYC).", "r²SCAN+U+rVV10 single point with independent-particle optics, 2 runs (44 atoms, 96 k-points, spin-polarised): 79 s (1 k-point for the optics, 78 empty bands) and 23 min (118 empty bands) on 16 vCPUs (AMD EPYC).", "Together these used 6.8 vCPU-hours."]}}